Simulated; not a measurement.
{"formula": "Tl2Y2ZrSe6", "space_group": "C2/m", "property": "Bader charges", "method": {"name": "r²SCAN+rVV10, with Bader's analysis of the density", "program": "our DFT code", "known_error": "In our tests on over 100 crystals, our DFT code's and VASP's mean charges of an element differed by 0.01 e in the median, and by about 0.3 e at most, in perchlorates, where our DFT code's match a calculation with all the electrons."}, "notes": ["A Bader charge is not an oxidation state: in a salt it's usually smaller, and in an alloy it also counts how the atoms share the space.", "Our own script averages the atoms' charges, and gives any maximum of the density on a bond between two like atoms of a non-metal or metalloid to those atoms.", "The values leave out spin–orbit coupling.", "The remaining notes are on the crystal's structure and ground state.", "Without spin–orbit coupling, a narrow gap in r²SCAN+rVV10 of a compound of Sb, Te, Hg or Tl can be too wide as well as too narrow."], "structure": {"cell": {"a": 6.987, "b": 12.072, "c": 8.06, "beta": 107.29}, "sites": [["Tl", "4g", 0, 0.1699, 0], ["Y", "4h", 0, 0.3326, 0.5], ["Zr", "2c", 0, 0, 0.5], ["Se", "4i", 0.2482, 0, 0.2957], ["Se", "8j", 0.2299, 0.1581, 0.7036]], "relaxed_in": "r²SCAN+rVV10", "starting_structure": "a calculated one from the Alexandria database"}, "values": {"mean_charges_e": {"Tl": 0.61, "Y": 1.94, "Zr": 2.07, "Se": -1.2}, "mean_basin_volumes_Å3": {"Tl": 31.3, "Y": 15.1, "Zr": 13.6, "Se": 35.2}}, "ground_state": {"method": "r²SCAN+rVV10", "program": "our DFT code", "energy_above_hull_meV_per_atom": 18, "magnetic_order": "none"}, "notes_on_the_results": {"notes": ["The basins leave out 2% of the cell, where the density is under 0.001 electrons per bohr³."]}, "run_times": {"this_property": ["Our DFT code, r²SCAN+rVV10 single point with Bader charges (11 atoms, 108 k-points): 15 s on 16 vCPUs (Intel Xeon)."]}}